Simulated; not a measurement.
{"formula": "In5Bi3", "space_group": "I4/mcm", "property": "relaxed structure and formation energy", "method": {"name": "r²SCAN+rVV10", "program": "our DFT code", "known_error": "On compounds with a large volume per atom in our tests, it missed measured formation enthalpies by 0.06 eV per atom and volumes by 1.7% on average. Its competing phases and elements may have used one too. Put on one zero, their energies agreed within 0.13 meV per atom in nine of ten, but about one magnetic run in fifty ended in another state."}, "notes": ["A learned potential took the relaxation's first steps, and DFT finished it. No distortion of lower symmetry was looked for, except any that an order of spins or orbitals brings, so the crystal may be unstable against one.", "The hull is built from a list of measured and predicted phases of these elements, in the same method. Most of those were relaxed by a learned potential and then loosely by DFT, which in a few left the potential's cell as it was.", "Without spin–orbit coupling, which lowers free atoms of Tl, Pb, Bi and Po, the cohesive energy is too high.", "The states at the Fermi level are averaged over about 0.1 eV.", "A label such as In1 counts that element's sites, in the structure's order.", "The formation energy is relative to fcc In and rhombohedral Bi.", "Our list of phases has no other structure of this formula, so none was compared."], "values": {"formation_energy_eV_per_atom": 0.024, "energy_above_hull_meV_per_atom": 54, "cohesive_energy_eV_per_atom": 2.58, "band_gap_eV": 0.0, "states_at_fermi_level_per_eV_per_atom": 0.49, "unenhanced_sommerfeld_coefficient_mJ_per_K2_per_mol_of_atoms": 1.15, "density_g_per_cm3": 8.85, "volume_Å3_per_atom": 28.17, "magnetic_order": "none", "formation_energy_with_spin_orbit_eV_per_atom": 0.007, "band_gap_with_spin_orbit_eV": 0.0, "states_at_fermi_level_with_spin_orbit_per_eV_per_atom": 0.41, "dimensions_of_bonding": 3, "is_polar": false, "nearest_neighbours_Å": {"In–Bi": 3.18}, "neighbours": {"In1": "6 Bi (2 at 3.18 and 4 at 3.19 Å) [octahedron]", "In2": "5 Bi (1 at 3.19, 2 at 3.29 and 2 at 3.40 Å) and 4 In (2 at 3.24, 1 at 3.29 and 1 at 3.45 Å)", "Bi1": "10 In (2 at 3.18 and 8 at 3.40 Å)", "Bi2": "8 In (4 at 3.19 and 4 at 3.29 Å) and 1 Bi at 3.68 Å"}, "lowest_mixture_of_other_formulas": [{"formula": "InBi", "space_group": "F-43m", "share_of_atoms": 0.75, "formation_energy_eV_per_atom": -0.04, "structure_is_from": "the Materials Project"}, {"formula": "In", "share_of_atoms": 0.25}], "energy_above_that_mixture_meV_per_atom": 54}, "measured": ["The measured superconducting critical temperature is 4.1 K, on a single crystal (quoted by Gandhi and Wu, Scientific Reports, 2017).", "Measured: band gap 0 eV (tetragonal, a metal, no gap)."], "structure": {"cell": {"a": 8.425, "c": 12.701}, "sites": [["In", "4c", 0, 0, 0], ["In", "16l", 0.1449, 0.6449, 0.1662], ["Bi", "4a", 0, 0, 0.25], ["Bi", "8h", 0.3455, 0.8455, 0]], "relaxed_in": "r²SCAN+rVV10", "before_relaxation": {"source": "a calculated one from the Materials Project", "space_group": "I4/mcm", "cell": {"a": 8.425, "c": 13.473}, "sites": [["In", "4c", 0, 0, 0], ["In", "16l", 0.1462, 0.6462, 0.1658], ["Bi", "4a", 0, 0, 0.25], ["Bi", "8h", 0.3508, 0.8508, 0]]}}, "notes_on_the_results": {"notes": ["The values with spin–orbit coupling rest on a further run, with no atom moved. All the others leave it out. In our tests on six compounds, our DFT code and VASP differed by 0.01 eV per atom on average in the coupling's effect on the formation energy. The coupling's change in the states at the Fermi level is only rough, above all near a band's edge, since its tetrahedra aren't corrected for the bands' curvature.", "The InBi in the mixture lies 13 meV per atom below a measured form, which is in space group P4/nmm (COD 9008957).", "The relaxed crystal is itself among the listed phases, one from the Materials Project, and the Materials Project or the COD lists a sample in its space group.", "No moments survive from a start with parallel spins."]}, "run_times": {"relaxation_and_ground_state": ["Our DFT code, r²SCAN+rVV10 single point, 4 runs (16 atoms): from 12 s (75 k-points, light settings) to 33 s (75 k-points, spin-polarised, light settings) on 4 vCPUs (Intel Xeon), summing to 89 s.", "Our DFT code, r²SCAN+rVV10 relaxation, 2 runs (16 atoms): 68 s (200 k-points, 7 steps) and 1.8 min (5×5×5 k-mesh, 4 steps) on 4 vCPUs.", "Our DFT code, r²SCAN+rVV10 single point with band energies (16 atoms, 5×5×5 k-mesh, bands at 59 k-points): 3 s on one H100 GPU.", "Our DFT code, r²SCAN+rVV10 single point with density of states (16 atoms, 75 k-points, 600-point k-mesh for the density of states): 9 s on 16 vCPUs (AMD EPYC).", "Our DFT code, r²SCAN+rVV10+SOC single point with density of states (16 atoms, 75 k-points, 600-point k-mesh for the density of states): 52 s on 16 vCPUs (AMD EPYC).", "Together these used 34 vCPU-minutes and 3 s of an H100."]}}